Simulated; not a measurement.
{"formula": "YbPtSn", "space_group": "P-62m", "property": "a calculation that gave no result", "of": {"calculation": "the Boltzmann equation for a metal", "settings": {"spin-orbit": false, "functional": "r2SCAN"}}, "method": {"name": "An attempt at harmonic phonons and their coupling to the electrons by linear response in r²SCAN, without spin–orbit coupling, and then at the Boltzmann equation", "program": "dft"}, "notes": ["The remaining notes are on the crystal's structure and ground state.", "A real form can lie above another if it is made at high pressure or temperature. DFT can also misrank two forms, as r²SCAN puts rutile above anatase, and hcp Co above bcc.", "r²SCAN binds trivalent Yb too weakly, by about 0.6 eV for each Yb atom beyond its usual error, and divalent YbCl₂ by 0.4, in our tests against measurement. It also puts Yb's filled 4f levels too high, which narrows the gap of a compound of divalent Yb or closes it."], "caution": "The crystal's structure or ground state is in some doubt; see the notes after the results.", "structure": {"cell": {"a": 7.455, "c": 4.025}, "sites": [["Yb", "3f", 0.4071, 0, 0], ["Pt", "1a", 0, 0, 0], ["Pt", "2d", "1/3", "2/3", 0.5], ["Sn", "3g", 0.7403, 0, 0.5]], "relaxed_in": "r²SCAN", "starting_structure": "a calculated one from the Materials Project"}, "ground_state": {"method": "r²SCAN", "program": "dft", "energy_above_hull_meV_per_atom": 15, "magnetic_order": "none"}, "notes_on_the_results": {"notes": ["No value is given. Its electrons' response to the phonons didn't converge. r²SCAN treats the f electrons of Yb as ordinary band electrons, which is wrong where they are nearly localised.", "The remaining notes are on the crystal's structure and ground state.", "The crystal lies 15 meV per atom above another structure of this formula, one built by analogy with a form of YPtSn, in space group Pnma.", "Spin–orbit coupling takes the ground state's density of states at the Fermi level from 1.10 to 1.98 per eV per atom. So large a change may come from a sharp peak, and is then unreliable."]}, "run_times": {"this_calculation": ["r²SCAN single point, 2 runs (9 atoms): 15 s (54 k-points) and 31 s (588 k-points) on 4 vCPUs.", "r²SCAN relaxation (9 atoms, 225 k-points, 2 steps): 31 s on 4 vCPUs (Intel Xeon).", "r²SCAN DFPT electron–phonon coupling with its ground state, Boltzmann resistivity and Eliashberg equations, with its SCF unconverged (9 atoms, 324 k-points, 12-point q-mesh): 5.1 h on 60 vCPUs (Intel Xeon).", "Together these used 305 vCPU-hours."]}}